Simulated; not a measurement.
{"formula": "Sr2ZnPtO6", "space_group": "P2_1/c", "property": "relaxed structure and formation energy", "method": {"name": "r²SCAN", "program": "our DFT code", "known_error": "On oxides and halides in our tests, it missed measured formation enthalpies by 0.07 eV per atom and volumes by 1% on average. Its competing phases and elements may have used any of our builds. Put on one zero, their energies agreed within 0.13 meV per atom in nine of ten, but about one magnetic run in fifty ended in another state."}, "notes": ["A learned potential took the relaxation's first steps, and DFT finished it. No distortion of lower symmetry was looked for, except any that an order of spins or orbitals brings, so the crystal may be unstable against one.", "The values with spin–orbit coupling rest on a further run, with no atom moved and the spins started along c. All the others leave it out. In our tests on six compounds, our DFT code and VASP differed by 0.01 eV per atom on average in the coupling's effect on the formation energy.", "The hull is built from a list of measured and predicted phases of these elements, in the same method. Most of those were relaxed by a learned potential and then loosely by DFT, which in a few left the potential's cell as it was.", "In our tests the cohesive energies of 22 transition metals missed by 0.4 eV per atom on average, and a compound carries its elements' errors in proportion.", "The states at the Fermi level are averaged over about 0.1 eV.", "A label such as O1 counts that element's sites, in the structure's order.", "The formation energy is relative to fcc Sr (ferromagnetic in r²SCAN, unlike the real metal; the moments lower that metal by about 8 meV per Sr atom), hcp Zn, fcc Pt and O₂ molecules.", "Our list of phases has no other structure of this formula, so none was compared.", "Without a U, r²SCAN can turn an insulating oxide or halide with moments into a metal.", "The magnetic orders were compared without spin–orbit coupling, which is strong on Pt, and can change which is lowest.", "r²SCAN can give a metal moments that are too large, or that the real one lacks, and can choose the wrong order."], "caution": "Some of these results are doubtful; see the notes after them.", "structure": {"cell": {"a": 5.627, "b": 5.583, "c": 9.7, "beta": 125.39}, "sites": [["Sr", "4e", 0.2529, 0.0233, 0.7496], ["Zn", "2a", 0, 0, 0], ["Pt", "2d", 0.5, 0, 0.5], ["O", "4e", 0.1989, 0.0047, 0.2564], ["O", "4e", 0.2597, 0.716, 0.0303], ["O", "4e", 0.3154, 0.2272, 0.0295]], "relaxed_in": "r²SCAN", "before_relaxation": {"source": "a calculated one from the Alexandria database", "space_group": "P2_1/c", "cell": {"a": 5.688, "b": 5.686, "c": 9.821, "beta": 125.27}, "sites": [["Sr", "4e", 0.2549, 0.0337, 0.7495], ["Zn", "2a", 0, 0, 0], ["Pt", "2d", 0.5, 0, 0.5], ["O", "4e", 0.1901, 0.01, 0.2563], ["O", "4e", 0.2566, 0.7088, 0.0344], ["O", "4e", 0.3283, 0.2207, 0.0347]]}}, "values": {"formation_energy_eV_per_atom": -1.803, "energy_above_hull_meV_per_atom": 32, "cohesive_energy_eV_per_atom": 4.58, "band_gap_eV": 0.0, "states_at_fermi_level_per_eV_per_atom": 0.38, "unenhanced_sommerfeld_coefficient_mJ_per_K2_per_mol_of_atoms": 0.89, "density_g_per_cm3": 7.11, "volume_Å3_per_atom": 12.42, "magnetic_order": "ferromagnetic", "kind_of_order_is_decided_in_this_method": true, "net_moment_μB_per_formula_unit": 2.0, "formation_energy_with_spin_orbit_eV_per_atom": -1.825, "band_gap_with_spin_orbit_eV": 0.0, "states_at_fermi_level_with_spin_orbit_per_eV_per_atom": 0.25, "dimensions_of_bonding": 3, "is_polar": false, "nearest_neighbours_Å": {"Pt–O": 1.95, "Zn–O": 2.05, "Sr–O": 2.51}, "neighbours": {"Sr": "12 O at 2.51 to 3.20 Å [distorted SrO₁₂ cuboctahedron]", "Zn": "6 O (2 at 2.05 and 4 at 2.06 Å) [ZnO₆ octahedron]", "Pt": "6 O (2 at 1.95 and 4 at 1.96 Å) [PtO₆ octahedron]", "O1": "1 Pt at 1.95 Å, 1 Zn at 2.05 Å (Pt–O–Zn 161°) and 4 Sr at 2.51 to 3.12 Å", "O2": "1 Pt at 1.96 Å, 1 Zn at 2.06 Å (Pt–O–Zn 162°) and 3 Sr (1 at 2.53, 1 at 2.72 and 1 at 2.79 Å)", "O3": "1 Pt at 1.96 Å, 1 Zn at 2.06 Å (Pt–O–Zn 161°) and 3 Sr (1 at 2.53, 1 at 2.74 and 1 at 2.77 Å)"}, "shortest_distances_of_other_pairs_Å": {"Sr–Zn": 3.31, "Sr–Pt": 3.32, "Sr–Sr": 3.94, "Zn–Pt": 3.95}, "lowest_mixture_of_other_formulas": [{"formula": "Sr3ZnPtO6", "space_group": "R-3c", "share_of_atoms": 0.629, "formation_energy_eV_per_atom": -2.246, "structure_is_from": "the Materials Project"}, {"formula": "Sr2Pt3O9", "space_group": "I23", "share_of_atoms": 0.2, "formation_energy_eV_per_atom": -1.404, "structure_is_by_analogy": true}, {"formula": "O2", "space_group": "C2/m", "share_of_atoms": 0.086, "formation_energy_eV_per_atom": -0.028, "structure_is_from": "the Materials Project"}, {"formula": "ZnO", "space_group": "P6_3mc", "share_of_atoms": 0.086, "formation_energy_eV_per_atom": -1.636, "structure_is_from": "the Materials Project"}], "energy_above_that_mixture_meV_per_atom": 32}, "notes_on_the_results": {"notes": ["Through its 12 O, Sr shares faces with 6 Sr, 4 Zn and 4 Pt, and corners with 12 Sr. Through its 6 O, Zn shares faces with 8 Sr, and corners with 6 Pt. Through its 6 O, Pt shares faces with 8 Sr, and corners with 6 Zn.", "By the formula's charges, its Pt has four 5d electrons, and in an octahedron spin–orbit coupling usually leaves such an ion with no moment (J = 0). So the real crystal may well have no moments on Pt, and no order of them. In our tests K₂OsBr₆ and Ba₂YIrO₆ kept their moments even with the coupling, though both are really non-magnetic (Warzanowski et al., doi:10.1103/PhysRevB.108.125120, 2023; and Hammerath et al., arXiv:1707.06027, 2017)."]}, "run_times": {"relaxation_and_ground_state": ["The learned potential PET-MAD, first guess at the structure, which DFT may not use (20 atoms): 17 s on 4 vCPUs (AMD EPYC).", "Our DFT code, r²SCAN single point (20 atoms, 36 k-points, spin-polarised): 14 s on 4 vCPUs (AMD EPYC).", "Our DFT code, r²SCAN single point, 18 runs: from 9 s (20 atoms, 120 k-points, spin-polarised, light settings) to 99 s (80 atoms, 100 k-points, spin-polarised) on 16 vCPUs (AMD EPYC), summing to 7.7 min.", "Our DFT code, r²SCAN relaxation, 3 runs (spin-polarised): from 38 s (20 atoms, 150 k-points, 5 steps) to 2.7 min (80 atoms, 100 k-points, 4 steps) on 16 vCPUs (AMD EPYC), summing to 4.1 min.", "Our DFT code, r²SCAN single point with band energies, 2 runs (20 atoms, 400 k-points, spin-polarised): 23 s (bands at 10 k-points) and 39 s (bands at 261 k-points) on 16 vCPUs (AMD EPYC).", "Our DFT code, r²SCAN single point with density of states (20 atoms, 80 k-points, 640-point k-mesh for the density of states, spin-polarised): 20 s on 16 vCPUs (AMD EPYC).", "Our DFT code, r²SCAN+SOC single point with density of states (20 atoms, 80 k-points, 640-point k-mesh for the density of states): 1.9 min on 16 vCPUs (AMD EPYC).", "Together these used 4.0 vCPU-hours."]}}